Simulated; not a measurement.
{"formula": "Sb5O6(PO4)", "space_group": "P2_12_12_1", "property": "relaxed structure and formation energy", "method": {"name": "r²SCAN", "program": "our DFT code", "known_error": "On oxides and halides in our tests, it missed measured formation enthalpies by 0.07 eV per atom and volumes by 1% on average. Its competing phases and elements may have used any of our builds. Put on one zero, their energies agreed within 0.13 meV per atom in nine of ten, but about one magnetic run in fifty ended in another state."}, "notes": ["A learned potential took the relaxation's first steps, and DFT finished it. No distortion of lower symmetry was looked for, except any that an order of spins or orbitals brings, so the crystal may be unstable against one.", "The values with spin–orbit coupling rest on a further run, with no atom moved. All the others leave it out. In our tests on six compounds, our DFT code and VASP differed by 0.01 eV per atom on average in the coupling's effect on the formation energy.", "The hull is built from a list of measured and predicted phases of these elements, in the same method. Most of those were relaxed by a learned potential and then loosely by DFT, which in a few left the potential's cell as it was.", "A label such as Sb1 counts that element's sites, in the structure's order.", "The formation energy is relative to rhombohedral Sb, black P (measured enthalpies usually start from red P or else from white P, which lies higher) and O₂ molecules.", "Our list of phases has no other structure of this formula, so none was compared.", "The gap in r²SCAN is typically 20 to 30% too narrow, by our tests."], "values": {"formation_energy_eV_per_atom": -1.632, "energy_above_hull_meV_per_atom": 6, "cohesive_energy_eV_per_atom": 4.41, "band_gap_eV": 3.67, "gap_is_direct": true, "least_direct_gap_eV": 3.67, "density_g_per_cm3": 5.4, "volume_Å3_per_atom": 15.38, "magnetic_order": "none", "formation_energy_with_spin_orbit_eV_per_atom": -1.62, "band_gap_with_spin_orbit_eV": 3.6, "least_direct_gap_with_spin_orbit_eV": 3.6, "dimensions_of_bonding": 3, "is_polar": false, "nearest_neighbours_Å": {"P–O": 1.53, "Sb–O": 1.94}, "neighbours": {"Sb1": "3 O (2 at 1.97 and 1 at 1.99 Å) [SbO₃ trigonal pyramid]", "Sb2": "5 O (3 at 1.96 to 2.11 and 2 at 2.55 to 2.59 Å) [distorted SbO₃ trigonal pyramid; 1 more O at 3.02 Å]", "Sb3 and Sb5": "4 O at 1.94 to 2.27 Å [SbO₄, all to one side, with angles of 73 to 165°; more O from 2.92 Å]", "Sb4": "6 O (4 at 1.99 to 2.33 and 2 at 2.75 to 2.88 Å) [1 more O at 3.27 Å]", "P": "4 O (1 at 1.53, 2 at 1.54 and 1 at 1.58 Å)", "O1 and O8": "3 Sb at 1.99 to 2.22 Å", "O2": "3 Sb (1 at 1.97, 1 at 1.99 and 1 at 2.55 Å, the nearest two 133° apart)", "O3": "1 P at 1.54 Å and 3 Sb (1 at 2.59, 1 at 2.88 and 1 at 2.92 Å)", "O4 and O5": "1 P at 1.54 to 1.58 Å and 1 Sb at 2.02 to 2.15 Å (P–O–Sb 125 to 142°)", "O6": "2 Sb at 1.94 and 1.97 Å (129° apart)", "O7": "3 Sb (1 at 2.03, 1 at 2.08 and 1 at 2.33 Å)", "O9": "1 P at 1.53 Å and 1 Sb at 2.27 Å (P–O–Sb 148°)", "O10": "3 Sb (1 at 1.96, 1 at 1.98 and 1 at 2.75 Å, the nearest two 129° apart)"}, "shortest_distances_of_other_pairs_Å": {"Sb–Sb": 3.32}, "lowest_mixture_of_other_formulas": [{"formula": "Sb2O3", "space_group": "Fd-3m", "share_of_atoms": 0.625, "formation_energy_eV_per_atom": -1.406, "structure_is_from": "the Materials Project"}, {"formula": "SbPO4", "space_group": "P2_1/m", "share_of_atoms": 0.375, "formation_energy_eV_per_atom": -2.025, "structure_is_from": "the Materials Project"}], "energy_above_that_mixture_meV_per_atom": 6}, "measured": ["Measured at an unlisted temperature: a = 6.837 Å, b = 7.093 Å and c = 19.873 Å (Adair and Cheetham, Journal of Solid State Chemistry 155, 451, 2000; COD 1525548). The relaxed volume is 2.1% larger. In the measured cell, the relaxed fractional coordinates put every atom within 0.08 Å of its measured place.", "Measured: volume 15.06 Å³/atom (diffraction)."], "structure": {"cell": {"a": 6.838, "b": 7.187, "c": 20.028}, "sites": [["Sb", "4a", 0.0903, 0.2305, 0.1456], ["Sb", "4a", 0.0915, 0.4957, 0.8047], ["Sb", "4a", 0.1092, 0.5339, 0.5004], ["Sb", "4a", 0.1244, 0.7232, 0.1886], ["Sb", "4a", 0.1493, 0.979, 0.8393], ["P", "4a", 0.0967, 0.0952, 0.5271], ["O", "4a", 0.0323, 0.9803, 0.3434], ["O", "4a", 0.0674, 0.6308, 0.2803], ["O", "4a", 0.0668, 0.1767, 0.5973], ["O", "4a", 0.0764, 0.4707, 0.9944], ["O", "4a", 0.1127, 0.2611, 0.4757], ["O", "4a", 0.1215, 0.6288, 0.4099], ["O", "4a", 0.1546, 0.09, 0.7463], ["O", "4a", 0.1502, 0.454, 0.7025], ["O", "4a", 0.2166, 0.0222, 0.0222], ["O", "4a", 0.2256, 0.737, 0.7999]], "relaxed_in": "r²SCAN", "before_relaxation": {"source": "a measured one from the Crystallography Open Database", "space_group": "P2_12_12_1", "cell": {"a": 6.837, "b": 7.093, "c": 19.873}, "sites": [["Sb", "4a", 0.0914, 0.2353, 0.1453], ["Sb", "4a", 0.0935, 0.4855, 0.8038], ["Sb", "4a", 0.1111, 0.537, 0.5006], ["Sb", "4a", 0.1217, 0.7317, 0.1874], ["Sb", "4a", 0.148, 0.9728, 0.8407], ["P", "4a", 0.0983, 0.0936, 0.5259], ["O", "4a", 0.0328, 0.9871, 0.3455], ["O", "4a", 0.0664, 0.6388, 0.2797], ["O", "4a", 0.0711, 0.1757, 0.5963], ["O", "4a", 0.0771, 0.4666, 0.995], ["O", "4a", 0.1121, 0.2624, 0.4746], ["O", "4a", 0.1223, 0.6286, 0.4097], ["O", "4a", 0.1532, 0.0827, 0.747], ["O", "4a", 0.1546, 0.449, 0.7012], ["O", "4a", 0.2173, 0.0268, 0.0194], ["O", "4a", 0.2266, 0.7297, 0.8007]]}}, "notes_on_the_results": {"notes": ["Through its 3 to 6 O, each Sb shares edges with 0 to 3 Sb, and corners with 1 to 5 Sb (Sb–O–Sb 119 to 135°) and 0 to 3 P. Through its 4 O, P shares corners with 5 Sb.", "The relaxed crystal is itself among the listed phases, one from the Materials Project, and the Materials Project or the COD lists a sample in its space group.", "No moments survive from a start with parallel spins.", "The band gap is direct, at Γ. The valence bands are as high at the zone-boundary point k = (0.5, 0, 0), to within 0.01 eV. The conduction bands are as low at the zone-boundary point k = (0, 0, 0.5), to within 0.01 eV. Here k is in the reciprocal axes of the conventional cell."]}, "run_times": {"relaxation_and_ground_state": ["The learned potential PET-MAD, first guess at the structure, which DFT may not use (64 atoms): 20 s on 4 vCPUs (AMD EPYC).", "Our DFT code, r²SCAN single point (64 atoms, 12 k-points, spin-polarised): 3.5 min on 16 vCPUs (Intel Xeon).", "Our DFT code, r²SCAN single point (64 atoms, 50 k-points): 4 s on one H100 GPU.", "Our DFT code, r²SCAN single point (64 atoms, 9 k-points): 36 s on 4 vCPUs (Intel Xeon 6975P-C).", "Our DFT code, r²SCAN relaxation (64 atoms, 12 k-points, 8 steps): 65 s on 16 vCPUs (AMD EPYC).", "Our DFT code, r²SCAN single point with band energies, 2 runs (64 atoms, 12 k-points): 4 s (bands at 23 k-points) and 5 s (bands at 33 k-points) on one H100 GPU.", "Our DFT code, r²SCAN single point with band energies (64 atoms, 12 k-points, bands at 8 k-points): 30 s on 16 vCPUs (AMD EPYC).", "Our DFT code, r²SCAN+SOC single point with band energies (64 atoms, 9 k-points, bands at 14 k-points): 2.0 min on 16 vCPUs (AMD EPYC).", "Together these used 2.0 vCPU-hours and 13 s of an H100."]}}